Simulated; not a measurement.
{"formula": "La2MgNi", "space_group": "P4/mmm", "property": "relaxed structure and formation energy", "method": {"name": "r²SCAN", "program": "dft", "known_error": "On alloys and other crystals with few anions or none in our tests, it missed measured formation enthalpies by 0.05 eV per atom and volumes by 1.5% on average. Its competing phases and elements may have used any of our builds. Put on one zero, their energies agreed within 0.13 meV per atom in nine of ten, but about one magnetic run in fifty ended in another state."}, "notes": ["A learned potential took the relaxation's first steps, and DFT finished it. No distortion of lower symmetry was looked for, except any that an order of spins or orbitals brings, so the crystal may be unstable against one.", "The hull is built from a list of measured and predicted phases of these elements, in the same method. Most of those were relaxed by a learned potential and then loosely by DFT, which in a few left the potential's cell as it was.", "In our tests the cohesive energies of 22 transition metals missed by 0.4 eV per atom on average, and a compound carries its elements' errors in proportion.", "The states at the Fermi level are averaged over about 0.1 eV.", "The formation energy is relative to double hcp La, hcp Mg and ferromagnetic fcc Ni.", "Our list of phases has no other structure of this formula, so none was compared."], "structure": {"cell": {"a": 3.619, "c": 8.197}, "sites": [["La", "2g", 0, 0, 0.3004], ["Mg", "1c", 0.5, 0.5, 0], ["Ni", "1d", 0.5, 0.5, 0.5]], "relaxed_in": "r²SCAN", "before_relaxation": {"source": "a calculated one from the Alexandria database", "space_group": "P4/mmm", "cell": {"a": 3.633, "c": 8.112}, "sites": [["La", "2g", 0, 0, 0.2962], ["Mg", "1c", 0.5, 0.5, 0], ["Ni", "1d", 0.5, 0.5, 0.5]]}}, "values": {"formation_energy_eV_per_atom": -0.147, "energy_above_hull_meV_per_atom": 63, "cohesive_energy_eV_per_atom": 3.7, "band_gap_eV": 0.0, "states_at_fermi_level_per_eV_per_atom": 0.74, "unenhanced_sommerfeld_coefficient_mJ_per_K2_per_mol_of_atoms": 1.75, "density_g_per_cm3": 5.58, "volume_Å3_per_atom": 26.84, "magnetic_order": "none", "dimensions_of_bonding": 3, "is_polar": false, "nearest_neighbours_Å": {"La–Ni": 3.04, "La–Mg": 3.55}, "neighbours": {"La": "4 Ni at 3.04 Å, 5 La (1 at 3.27 and 4 at 3.62 Å) and 4 Mg at 3.55 Å", "Mg": "8 La at 3.55 Å and 4 Mg at 3.62 Å", "Ni": "8 La at 3.04 Å [cube]"}, "shortest_distances_of_other_pairs_Å": {"Ni–Ni": 3.62}, "lowest_mixture_of_other_formulas": [{"formula": "La12MgNi6", "space_group": "Im-3", "share_of_atoms": 0.594, "formation_energy_eV_per_atom": -0.224, "structure_is_from": "Alexandria"}, {"formula": "LaMg3", "space_group": "Fm-3m", "share_of_atoms": 0.25, "formation_energy_eV_per_atom": -0.152, "structure_is_from": "the Materials Project"}, {"formula": "La2MgNi2", "space_group": "P4/mbm", "share_of_atoms": 0.156, "formation_energy_eV_per_atom": -0.248, "structure_is_from": "the Materials Project"}], "energy_above_that_mixture_meV_per_atom": 63}, "notes_on_the_results": {"notes": ["No lower state came from starting with parallel or opposed spins."]}, "run_times": {"relaxation_and_ground_state": ["The learned potential PET-OMat, first guess at the structure, which DFT may not use (4 atoms): 9 s on 4 vCPUs (AMD EPYC).", "r²SCAN single point, 17 runs: from 5 s (4 atoms, 300 k-points, light settings) to 26 s (8 atoms, 192 k-points, spin-polarised, light settings) on 4 vCPUs (Intel Xeon), summing to 4.3 min.", "r²SCAN relaxation (4 atoms, 384 k-points, 6 steps): 20 s on 4 vCPUs (Intel Xeon).", "r²SCAN relaxation (4 atoms, 1,960 k-points, 6 steps): 9 s on 16 vCPUs (AMD EPYC).", "r²SCAN single point with band energies (4 atoms, 432 k-points, bands at 205 k-points): 16 s on 4 vCPUs (Intel Xeon).", "Together these used 23 vCPU-minutes."]}}